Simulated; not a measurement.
{"formula": "Bi4Ta2O11", "space_group": "P-1", "property": "point defect", "of": {"defect": "interstitial H"}, "method": {"name": "DD-RSH-CAM supercell at one k-point, with the atoms held where r²SCAN left them after a search in PBEsol, and corrected for its size", "program": "VASP 6.6.1, with our DFT code for the band gap and the permittivities, and pydefect 0.10.1 for the correction", "known_error": "Hydrogen's levels were 0.13 eV from measured ones on average in eight semiconductors, though in wide gaps it came out deep where a shallow state is also seen."}, "notes": ["Charges from +1 to −1 were calculated, in a supercell of 68 atoms whose images lie 10.1 Å apart. There, at one mean-value k-point, away from Γ, VASP relaxed eleven defect structures with PBEsol, and then, with r²SCAN, the best at each charge that the defect held. A relaxation stops, often at its first step in the second functional, once it is predicted to gain under 4 meV more in the first or 8 meV in the second, and that gain is counted. One that runs out of steps may have up to 50 meV left. The size correction (after Kumagai and Oba) uses a static permittivity of 33 to 89 by axis.", "Only its likeliest places were calculated, so a lower one may have been missed. Only the nearest neighbours are listed, so longer bonds may be left out.", "The remaining notes are on the crystal's structure and ground state.", "With spin–orbit coupling a gap in r²SCAN is usually too narrow, so it needn't be nearer the real one than the gap without."], "caution": "The crystal's structure or ground state is in some doubt; see the notes after the results.", "values": {"host_band_gap_eV": 4.67, "stable_charges": [1, -1], "transition_levels": [{"charges": "+1/-1", "above_valence_band_eV": 3.79, "below_conduction_band_eV": 0.88}]}, "structure": {"cell": {"a": 6.613, "b": 7.668, "c": 9.942, "alpha": 79.01, "beta": 89.57, "gamma": 89.87}, "sites": [["Bi", "2i", 0.0679, 0.0488, 0.3169], ["Bi", "2i", 0.1096, 0.5459, 0.3317], ["Bi", "2i", 0.2491, 0.8732, 0.023], ["Bi", "2i", 0.2644, 0.3749, 0.0196], ["Ta", "2i", 0.4105, 0.2024, 0.6906], ["Ta", "2i", 0.4155, 0.703, 0.6865], ["O", "2i", 0.0408, 0.0875, 0.1049], ["O", "2i", 0.0947, 0.6131, 0.118], ["O", "2i", 0.1316, 0.2576, 0.651], ["O", "2i", 0.1315, 0.6565, 0.673], ["O", "2i", 0.2832, 0.2691, 0.2623], ["O", "2i", 0.2862, 0.8542, 0.2629], ["O", "2i", 0.3428, 0.9464, 0.713], ["O", "2i", 0.3884, 0.1754, 0.8947], ["O", "2i", 0.4123, 0.6335, 0.9014], ["O", "2i", 0.4821, 0.4537, 0.685], ["O", "2i", 0.4941, 0.7823, 0.4998]], "relaxed_in": "r²SCAN", "starting_structure": "a calculated one from the Materials Project"}, "ground_state": {"method": "r²SCAN", "program": "our DFT code", "energy_above_hull_meV_per_atom": 0, "magnetic_order": "none"}, "notes_on_the_results": {"notes": ["VASP then ran DD-RSH-CAM on three of the defect's structures and on the perfect cell, with the atoms held. Those are the states that were stable in r²SCAN or might become so, and the hybrid hasn't tested any other charge. The valence-band top is the perfect cell's highest level, moved by r²SCAN's step from its k-point to the true top, and the gap of 4.7 eV is DD-RSH-CAM's by our DFT code. These values leave out spin–orbit coupling, which narrows the ground state's gap by 0.38 eV. DD-RSH-CAM's share of exact exchange falls from 100% at short range to 18% at long range, which is the inverse of the crystal's electronic permittivity, and is half way between at 0.4 Å. Where a band edge is made of d levels whose shell isn't full, DD-RSH-CAM's gap can be far too wide: by 1 to 3 eV in the monoxides from MnO to NiO (Liu et al., 2020, J. Phys.: Condens. Matter 32, 015502). In our tests it is 0.7 eV too wide in TiO₂, whose shell is empty, and in LiCoO₂, whose cobalt has no moment, it is 6.5 eV where HSE06 gives 4.2.", "As the Fermi level rises through the gap, the defect's charge goes from +1 to −1. (+1/−1) lies 3.79 eV above the valence-band top and 0.88 eV below the conduction-band bottom. It takes more than one electron at once (negative U), and there the charge 0 lies 0.28 eV higher.", "Counting from the valence-band top, the study from r²SCAN's energies, in HSE06's gap of 4.1 eV, has (+1/−1) at 3.17 eV. That puts (+1/−1) 0.88 eV below HSE06's conduction-band bottom.", "At a charge of +1, it has 1 O at 1.00 Å. At a charge of −1, it has 1 Bi at 1.93 Å.", "The remaining notes are on the crystal's structure and ground state.", "The ground state's band edges weren't searched for again with spin–orbit coupling, so its gap with that may be too wide.", "Without spin–orbit coupling, a wide gap in r²SCAN of an oxide of Bi is typically within about 10% of the measured edge of absorption."]}, "run_times": {"this_property": ["Our DFT code, r²SCAN DFPT permittivity and Born charges with their ground state (34 atoms, 18 k-points, further k-points of its own for the field's response): 47 s on 16 vCPUs (AMD EPYC).", "Our DFT code, RPA@r²SCAN dielectric matrix at one q-point with its ground state (34 atoms, 2 k-points, 2,064 empty bands, 150 eV screening cutoff): 2.0 min on 16 vCPUs (AMD EPYC).", "Our DFT code, DD-RSH-CAM single point (34 atoms, 18 k-points): 6.2 min on 16 vCPUs (AMD EPYC).", "Our DFT code, DD-RSH-CAM's screened stand-in single point with band energies (34 atoms, 18 k-points, bands at 2 k-points): 6.0 min on 16 vCPUs (AMD EPYC).", "Our DFT code, r²SCAN single point (34 atoms, 18 k-points): 9 s on 16 vCPUs (AMD EPYC).", "Our DFT code, HSE06 single point with band energies (34 atoms, 18 k-points, bands at 2 k-points): 4.4 min on 16 vCPUs (AMD EPYC).", "Our DFT code, r²SCAN single point with band energies (34 atoms, 48 k-points, bands at 4 k-points): 16 s on 16 vCPUs (AMD EPYC).", "Our DFT code, r²SCAN DFPT Γ-point phonons, permittivity and Born charges with their ground state (34 atoms, 18 k-points, further k-points of its own for the field's response): 2.5 min on 16 vCPUs (AMD EPYC).", "pydefect, finite-size charge corrections, 15 runs: 2 to 3 s each on 4 vCPUs, summing to 38 s.", "Its runs, timed or not, include those on the perfect crystal, and the semilocal search for the defect's structures."]}}